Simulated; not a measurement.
{"formula": "Ge3Si", "space_group": "P-4m2", "property": "lattice thermal conductivity", "of": {"temperature_K": 300}, "method": {"name": "the phonons' Boltzmann equation with three-phonon, four-phonon and isotope scattering, and wave-like tunnelling between branches, on forces from r²SCAN", "program": "The DFT code, phono3py 4.13 and FourPhonon 1.3, with our own scripts for the force constants", "known_error": "In our test of r²SCAN near 300 K on 44 crystals that are bonded in three dimensions, it lay typically 13% above single crystals' measured values and 50% above polycrystals', and one in ten was off by a factor of 2."}, "notes": ["The conductivity is the ordered model's. Scattering by disorder is left out, so the disordered alloy's may be several times lower, above all where it mixes unlike masses.", "The conductivity is a mean over directions, for the perfect lattice as it is at 0 K, whether or not that survives to this temperature.", "The force constants were fitted to the forces in 128 randomly displaced supercells, with Born charges found by perturbation theory with r²SCAN.", "The strongest bonds set the cubic forces' share, which says little of a loosely held atom.", "The carriers' medians are weighted by the heat that each mode carries, and that of the free path needn't be the product of the other two. These medians follow whichever modes still carry the heat, so more scattering can raise them.", "Branches are counted from the lowest at each wavevector.", "The phonons' mesh has 3,757 wavevectors, and a listed mode's share of the heat is that of all its equivalent wavevectors together. The modes nearest Γ also stand for the longer waves that the mesh misses, so their shares, and those of the lowest frequencies, depend on the mesh.", "The grains' walls are taken to scatter every phonon.", "Wavevectors q are in the reciprocal axes of the conventional cell."], "values": {"conductivity_W_per_m_K": 55, "conductivity_by_axis_W_per_m_K": {"a": 58, "b": 58, "c": 48}, "isotopically_pure_conductivity_W_per_m_K": 64, "conductivity_in_100_nm_grains_W_per_m_K": 17, "lattice_thermal_diffusivity_mm2_per_s": 33, "isochoric_heat_capacity_MJ_per_m3_K": 1.68, "heat_carriers": {"median_free_path_nm": 440, "median_speed_km_per_s": 2.9, "median_lifetime_ps": 130, "percent_of_heat_capacity_that_carries_half_the_heat": 1.1}, "frequency_below_which_heat_is_carried_cm-1": {"50%": 59, "90%": 122}, "percent_of_heat_by_frequency_cm-1": {"0 to 20": 6, "20 to 40": 24, "40 to 60": 22, "60 to 80": 17, "80 to 100": 12, "100 to 120": 8, "120 to 140": 4, "140 to 160": 2, "160 to 180": 1, "over 180": 4}, "percent_of_heat_by_branch": {"1": 36, "2": 23, "3": 25, "4": 7, "5": 7, "6": 2, "7 to 12": 1}, "modes_that_carry_the_most_heat": [{"branch": 1, "at": "q = (1/17, 0, 0)", "equivalent_wavevectors": 4, "frequency_cm-1": 14, "speed_km_per_s": 2.9, "lifetime_ps": 2900, "percent_of_heat": 4.3}, {"branch": 3, "at": "q = (1/17, 0, 0)", "equivalent_wavevectors": 4, "frequency_cm-1": 29, "speed_km_per_s": 5.8, "lifetime_ps": 640, "percent_of_heat": 3.8}, {"branch": 1, "at": "q = (1/17, 0, 1/13)", "equivalent_wavevectors": 8, "frequency_cm-1": 21, "speed_km_per_s": 3.0, "lifetime_ps": 970, "percent_of_heat": 2.5}, {"branch": 3, "at": "q = (1/17, 1/17, 0)", "equivalent_wavevectors": 4, "frequency_cm-1": 38, "speed_km_per_s": 5.3, "lifetime_ps": 500, "percent_of_heat": 2.1}, {"branch": 1, "at": "q = (1/17, 1/17, 1/13)", "equivalent_wavevectors": 8, "frequency_cm-1": 25, "speed_km_per_s": 3.3, "lifetime_ps": 760, "percent_of_heat": 2.1}, {"branch": 3, "at": "q = (0, 0, 1/13)", "equivalent_wavevectors": 2, "frequency_cm-1": 25, "speed_km_per_s": 5.3, "lifetime_ps": 870, "percent_of_heat": 2.0}, {"branch": 3, "at": "q = (1/17, 0, 1/13)", "equivalent_wavevectors": 8, "frequency_cm-1": 41, "speed_km_per_s": 6.0, "lifetime_ps": 190, "percent_of_heat": 1.9}, {"branch": 1, "at": "q = (2/17, 1/17, 2/13)", "equivalent_wavevectors": 16, "frequency_cm-1": 41, "speed_km_per_s": 2.7, "lifetime_ps": 620, "percent_of_heat": 1.9}], "heat_capacity_weighted_anharmonic_linewidth_percent_of_frequency": 0.33, "cubic_forces_at_classical_thermal_displacements_percent_of_harmonic": 14, "four_phonon_percent_of_heat_carrying_phonons_scattering": 7, "tunnelling_percent_of_conductivity": 0}, "structure": {"cell": {"a": 3.967, "c": 5.604}, "sites": [["Ge", "1a", 0, 0, 0], ["Ge", "2g", 0, 0.5, 0.2557], ["Si", "1c", 0.5, 0.5, 0.5]], "relaxed_in": "r²SCAN", "starting_structure": "an ordered model of a disordered alloy, made by putting other elements into a structure from the Materials Project or the Crystallography Open Database and relaxing it with the learned potential PET-OMat"}, "ground_state": {"method": "r²SCAN", "program": "dft", "energy_above_hull_meV_per_atom": 8, "magnetic_order": "none"}, "notes_on_the_results": {"notes": ["The conductivity would be 8% higher without four-phonon scattering, and 1% lower in the relaxation-time approximation.", "Our own correction for the longest sound waves, which phono3py's mesh samples poorly, gives 10% of the conductivity.", "A separate calculation of its harmonic spectrum, by frozen waves, found no imaginary mode at its own wavevectors.", "The remaining notes are on the crystal's structure and ground state.", "At its size, the gap in r²SCAN is typically 20 to 40% too narrow, by our tests, and can be under half the real one."]}, "run_times": {"this_property": ["Drawing of randomly displaced supercells: 1 s on 4 vCPUs (AMD EPYC).", "r²SCAN single point, 124 runs: from 6 s (16 atoms, 2×2×2 k-mesh) to 27 s (28 atoms, 15 k-points) on 4 vCPUs (AMD EPYC), summing to 33 min.", "r²SCAN single point, 8 runs: from 10 s to 15 s (both of those: 32 atoms, 3×3×3 k-mesh) on 16 vCPUs (AMD EPYC), summing to 99 s.", "r²SCAN DFPT permittivity and Born charges with their ground state (4 atoms, 256 k-points, 1,372-point k-mesh for the density and further k-points of its own for the field's response): 87 s on 4 vCPUs (AMD EPYC).", "phono3py and FourPhonon, phonon Boltzmann transport with three-phonon scattering and randomly sampled four-phonon processes, after a fit of force constants to given forces (4 atoms, 3,757 three-phonon q-points): 2.7 min on 16 vCPUs (AMD EPYC).", "Together these used 3.5 vCPU-hours."]}}